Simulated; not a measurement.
{"formula": "KCa2Ta3O10", "space_group": "P4/mmm", "property": "relaxed structure and formation energy", "method": {"name": "r²SCAN", "program": "dft", "known_error": "On oxides and halides in our tests, it missed measured formation enthalpies by 0.07 eV per atom and volumes by 1% on average. Its competing phases and elements may have used any of our builds. Put on one zero, their energies agreed within 0.13 meV per atom in nine of ten, but about one magnetic run in fifty ended in another state."}, "notes": ["The values with spin–orbit coupling rest on a further run, with no atom moved. All the others leave it out.", "The hull is built from a list of measured and predicted phases of these elements, in the same method. Most of those were relaxed by a learned potential and then loosely by DFT, which in a few left the potential's cell as it was.", "In our tests the cohesive energies of 22 transition metals missed by 0.4 eV per atom on average, and a compound carries its elements' errors in proportion.", "A label such as Ta1 counts that element's sites, in the structure's order.", "The formation energy is relative to bcc K, fcc Ca, bcc Ta and O₂ molecules.", "The gap in r²SCAN is typically 20 to 30% too narrow, by our tests."], "values": {"formation_energy_eV_per_atom": -3.132, "energy_above_hull_meV_per_atom": 71, "cohesive_energy_eV_per_atom": 6.71, "band_gap_eV": 2.74, "gap_is_direct": false, "least_direct_gap_eV": 3.08, "density_g_per_cm3": 5.98, "volume_Å3_per_atom": 14.26, "magnetic_order": "none", "formation_energy_with_spin_orbit_eV_per_atom": -3.129, "band_gap_with_spin_orbit_eV": 2.72, "least_direct_gap_with_spin_orbit_eV": 3.02, "dimensions_of_bonding": 3, "is_polar": false, "nearest_neighbours_Å": {"Ta–O": 1.78, "Ca–O": 2.49, "K–O": 3.13}, "neighbours": {"K": "8 O at 3.13 Å [distorted KO₈ cube]", "Ca": "12 O (4 at 2.49, 4 at 2.77 and 4 at 2.99 Å) [CaO₁₂ cuboctahedron]", "Ta1": "6 O at 1.95 Å [TaO₆ octahedron]", "Ta2": "6 O (1 at 1.78, 4 at 1.99 and 1 at 2.30 Å) [TaO₆ octahedron, uneven bonds, angles 78 to 102°]", "O1": "2 Ta at 1.95 Å (180° apart) and 4 Ca at 2.99 Å", "O2": "1 Ta at 1.78 Å and 4 K at 3.13 Å", "O3": "2 Ta at 1.95 and 2.30 Å (180° apart) and 4 Ca at 2.77 Å", "O4": "2 Ta at 1.99 Å (155° apart) and 2 Ca at 2.49 Å"}, "shortest_distances_of_other_pairs_Å": {"Ca–Ta": 3.4, "K–K": 3.9, "Ca–Ca": 3.9, "Ta–Ta": 3.9}, "lowest_mixture_of_other_formulas": [{"formula": "Ca2Ta2O7", "space_group": "P2_1", "share_of_atoms": 0.688, "formation_energy_eV_per_atom": -3.328, "structure_is_by_analogy": true}, {"formula": "KTaO3", "space_group": "Pm-3m", "share_of_atoms": 0.312, "formation_energy_eV_per_atom": -2.928, "structure_is_from": "the Materials Project"}], "energy_above_that_mixture_meV_per_atom": 71}, "structure": {"cell": {"a": 3.896, "c": 15.029}, "sites": [["K", "1a", 0, 0, 0], ["Ca", "2g", 0, 0, 0.3492], ["Ta", "1d", 0.5, 0.5, 0.5], ["Ta", "2h", 0.5, 0.5, 0.2168], ["O", "2e", 0, 0.5, 0.5], ["O", "2h", 0.5, 0.5, 0.0985], ["O", "2h", 0.5, 0.5, 0.3701], ["O", "4i", 0, 0.5, 0.2454]], "relaxed_in": "r²SCAN", "before_relaxation": {"source": "a guess, made by putting other elements into a known structure and scaling its cell", "space_group": "P4/mmm", "cell": {"a": 3.895, "c": 15.37}, "sites": [["K", "1a", 0, 0, 0], ["Ca", "2g", 0, 0, 0.354], ["Ta", "1d", 0.5, 0.5, 0.5], ["Ta", "2h", 0.5, 0.5, 0.2212], ["O", "2e", 0, 0.5, 0.5], ["O", "2h", 0.5, 0.5, 0.109], ["O", "2h", 0.5, 0.5, 0.375], ["O", "4i", 0, 0.5, 0.245]]}}, "notes_on_the_results": {"notes": ["DFT reaches this structure both by itself and after a learned potential has taken the relaxation's first steps. No distortion of lower symmetry was looked for, except any that an order of spins or orbitals brings, so the crystal may be unstable against one.", "Through its 12 O, Ca shares faces with 5 Ca and 8 Ta, and corners with 8 Ca. Through its 6 O, Ta1 shares faces with 8 Ca, and corners with 6 Ta (Ta–O–Ta 180°). Through its 6 O, Ta2 shares faces with 4 Ca, and corners with 5 Ta (Ta–O–Ta 155 to 180°). That count leaves out K.", "Another structure of this formula, one from the Materials Project in space group Amm2, lies 8 meV per atom below the crystal. That structure has a formation energy of −3.139 eV per atom and 14.3 Å³ per atom, and is listed with 16 atoms in its primitive cell. On its own mesh of k-points, that structure's gap is 2.7 eV in r²SCAN.", "No moments survive from a start with parallel spins.", "The band gap is indirect, from M to Γ. The least direct gap lies at Γ."]}, "run_times": {"relaxation_and_ground_state": ["The learned potential PET-MAD, first guess at the structure, which DFT may not use (16 atoms): 25 s on 4 vCPUs (Intel Xeon).", "r²SCAN single point, 4 runs (16 atoms): from 7 s (32 k-points) to 19 s (36 k-points, spin-polarised) on 4 vCPUs (Intel Xeon), summing to 57 s.", "r²SCAN relaxation, 2 runs (16 atoms, 7 steps): 17 s (32 k-points) and 22 s (36 k-points) on 4 vCPUs (Intel Xeon).", "r²SCAN single point with band energies, 2 runs (16 atoms, 36 k-points): 9 s (bands at 6 k-points) and 18 s (bands at 41 k-points) on 4 vCPUs (Intel Xeon).", "r²SCAN+SOC single point with band energies (16 atoms, 32 k-points, bands at 10 k-points): 10 s on 16 vCPUs (Intel Xeon).", "Together these used 13 vCPU-minutes."]}}